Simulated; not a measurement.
{"material": "amorphous Al₈₆La₈Y₆ oxynitride with 30% N", "family": "amorphous high-κ oxides", "design": {"base": "Al", "second": "Y", "second_percent": 6, "third": "La", "third_percent": 8, "fourth": null, "fourth_percent": 0, "nitrogen": 30}, "nominal_atomic_percent": {"Al": 37.32, "La": 3.47, "N": 16.98, "O": 39.62, "Y": 2.6}, "method": "One cell of this glass, which learned potentials quenched from the melt and DFT then relaxed. One cell's values scatter about the glass's. Springs kept the hot anions from pairing. So fast a quench leaves more disorder than a real glass has, and the composition may really crystallise or unmix. VASP then calculated the cells in r²SCAN+rVV10 at one k-point, without spin. A cell counts as relaxed if no force is over 0.15 eV/Å. A learned potential proposes how the ions follow a strain or a field, and directions in which it slides are pinned. That can leave one cell's modulus a fifth too high. The moduli are Voigt's averages, an upper bound. Neighbours are counted within 1.32 times the cation's usual distance to its three nearest anions, and their means are over the cations. The mean bond length averages each kind of bond's median. The formation energy is from the elements' crystals and molecules, whose runs had their own cutoff and k-meshes, with no correction. The electrons' responses are plain r²SCAN's. The spectrum is of independent electrons on a finer mesh, with the empty bands raised by HSE06's shift. Tauc's line is fitted where α is 30,000 to 200,000 per cm, and no gap is given where it ends well below the cells' lowest transitions. The index is at 633 nm, from ε∞ in a finite field, with that spectrum's dispersion.", "check_against_measurements": {"summary": "Against measurements on dense films and bulk glasses of oxides and oxynitrides, this method's mean error, and its root-mean-square error in a change, were: density 1% low and 5% (45 cases); Young's modulus 18% low and 21% (29 cases); index 1% high and 3% (34 cases); dielectric constant κ 3% low and 37% (76 cases); Tauc gap 13% low and 23% (31 cases, and 1 with no value). Over amorphous materials of all sorts, they were 1% high and 2% for 50 bond lengths, and 1% high and 13% for 53 coordination numbers. No formation energy or thermal conductivity was compared.", "properties": {"density": {"bar": "met", "least_change_taken_as_resolved": "12%"}, "Young's modulus": {"bar": "missed, with an error in a change of 21% (23% among films), against a bar of 11% and 64% for predicting no change", "least_change_taken_as_resolved": "26%"}, "refractive index": {"bar": "missed, with an error in a change of 4.1% among films, against a bar of 3.5% and 19% for predicting no change", "least_change_taken_as_resolved": "7%"}, "dielectric constant κ": {"bar": "missed, with an error in a change of 37% (45% among films), against a bar of 15% and 90% for predicting no change", "least_change_taken_as_resolved": "57%"}, "Tauc gap": {"bar": "missed, with an error in a change of 23%, against a bar of 9% and 39% for predicting no change", "least_change_taken_as_resolved": "26%"}, "mean bond length": {"bar": "missed, with an error in a change of 2.7% among films, against a bar of 2% and 22% for predicting no change", "least_change_taken_as_resolved": "4%"}, "mean coordination number": {"bar": "missed, with an error in a change of 13% (15% among films), against a bar of 10% and 69% for predicting no change", "least_change_taken_as_resolved": "17%"}}}, "atoms_in_the_cell": {"Al": 37, "La": 4, "N": 17, "O": 39, "Y": 2}, "density_g_per_cm3": 3.513, "youngs_modulus_gpa": 134.533, "mean_coordination": 4.419, "mean_bond_length_angstrom": 1.967, "formation_energy_ev_per_atom": -2.645, "bulk_modulus_gpa": 101.144, "shear_modulus_gpa": 52.621, "failures": [], "structure_from_the_learned_potential": {"cubic_cell_side_angstrom": 10.71, "positions_angstrom": {"Al": [[2.134, 10.475, 9.086], [1.251, 5.002, 9.858], [7.996, 1.385, 3.773], [1.594, 2.849, 7.576], [0.13, 0.338, 6.723], [8.994, 1.903, 6.813], [4.71, 1.614, 10.497], [2.765, 6.27, 4.592], [5.092, 8.192, 6.64], [5.064, 5.182, 6.268], [5.876, 10.646, 3.265], [3.023, 1.279, 2.507], [2.883, 3.308, 5.286], [1.504, 8.699, 6.169], [3.007, 6.592, 7.886], [4.052, 4.196, 9.189], [10.372, 1.78, 9.578], [8.801, 3.412, 1.295], [2.291, 7.603, 0.178], [2.057, 2.646, 0.063], [3.708, 0.347, 6.794], [7.547, 3.988, 5.744], [0.704, 10.393, 3.651], [8.369, 10.473, 8.747], [5.587, 6.885, 9.332], [6.552, 5.334, 0.397], [4.61, 6.772, 2.283], [2.416, 4.357, 2.44], [3.521, 9.228, 4.13], [0.316, 5.689, 2.004], [6.905, 10.618, 6.322], [5.558, 9.968, 9.014], [6.17, 2.183, 7.82], [7.852, 7.873, 10.064], [7.427, 7.931, 2.228], [7.927, 5.685, 3.144], [5.145, 9.132, 0.793]], "La": [[5.369, 3.548, 2.829], [0.169, 2.732, 3.775], [10.429, 9.591, 0.594], [0.027, 5.883, 6.124]], "N": [[6.42, 6.34, 1.982], [2.778, 2.837, 3.543], [3.64, 2.319, 1.013], [7.243, 10.492, 4.52], [10.581, 0.667, 4.933], [2.306, 3.618, 9.145], [1.294, 4.252, 0.943], [10.632, 2.019, 7.682], [1.385, 5.507, 3.586], [2.31, 7.013, 6.276], [1.68, 10.199, 7.262], [7.346, 6.134, 9.626], [8.729, 0.085, 6.962], [9.363, 4.911, 2.302], [6.073, 8.5, 10.06], [1.307, 1.123, 10.062], [4.07, 10.615, 3.147]], "O": [[4.044, 5.137, 7.706], [5.51, 1.045, 6.588], [2.992, 2.023, 6.584], [3.891, 5.218, 2.159], [6.193, 9.188, 2.224], [10.12, 9.469, 2.922], [5.718, 6.736, 6.005], [7.05, 3.734, 0.915], [9.041, 2.052, 2.477], [2.36, 6.418, 9.544], [0.038, 5.347, 8.612], [3.872, 7.482, 3.767], [9.582, 3.203, 10.384], [4.393, 7.639, 8.209], [8.406, 2.501, 5.2], [8.891, 8.85, 9.125], [6.455, 1.564, 2.867], [5.019, 10.692, 0.087], [3.922, 10.69, 8.556], [8.216, 7.364, 3.72], [0.848, 7.106, 1.043], [10.513, 8.196, 6.092], [6.268, 9.283, 7.337], [3.862, 4.816, 5.031], [1.8, 9.232, 4.444], [3.876, 7.878, 1.052], [6.726, 0.593, 8.864], [4.934, 5.397, 10.207], [1.326, 0.751, 2.424], [9.265, 0.527, 10.028], [5.106, 2.732, 9.167], [4.101, 9.469, 5.832], [7.853, 2.746, 7.844], [1.9, 9.115, 10.166], [5.987, 3.724, 6.55], [8.545, 8.132, 0.943], [1.379, 3.849, 6.075], [8.691, 4.981, 6.571], [7.039, 4.605, 4.194]], "Y": [[9.071, 9.146, 4.794], [8.752, 4.585, 8.779]]}}, "structure_relaxed_by_dft": {"cubic_cell_side_angstrom": 10.703, "positions_angstrom": {"Al": [[2.147, 10.471, 9.08], [1.256, 5.0, 9.866], [7.991, 1.378, 3.768], [1.592, 2.847, 7.589], [0.123, 0.34, 6.725], [8.989, 1.907, 6.803], [4.771, 1.645, 10.539], [2.757, 6.26, 4.588], [5.085, 8.196, 6.641], [5.047, 5.178, 6.265], [5.872, 10.634, 3.253], [3.016, 1.268, 2.498], [2.864, 3.299, 5.29], [1.513, 8.703, 6.167], [3.005, 6.588, 7.891], [4.053, 4.195, 9.192], [10.362, 1.77, 9.576], [8.778, 3.398, 1.29], [2.299, 7.599, 0.182], [2.062, 2.643, 0.069], [3.702, 0.347, 6.787], [7.534, 3.979, 5.744], [0.7, 10.395, 3.653], [8.368, 10.445, 8.73], [5.583, 6.881, 9.326], [6.538, 5.322, 0.4], [4.614, 6.77, 2.283], [2.41, 4.356, 2.442], [3.516, 9.22, 4.123], [0.305, 5.688, 2.008], [6.902, 10.613, 6.316], [5.561, 9.969, 9.008], [6.157, 2.179, 7.815], [7.862, 7.858, 10.037], [7.438, 7.929, 2.212], [7.905, 5.679, 3.134], [5.15, 9.134, 0.788]], "La": [[5.338, 3.527, 2.868], [0.159, 2.749, 3.767], [10.448, 9.594, 0.597], [0.017, 5.9, 6.156]], "N": [[6.423, 6.34, 1.977], [2.767, 2.825, 3.542], [3.645, 2.325, 1.024], [7.235, 10.49, 4.514], [10.591, 0.687, 4.935], [2.309, 3.618, 9.151], [1.291, 4.254, 0.951], [10.618, 2.024, 7.684], [1.369, 5.492, 3.591], [2.316, 7.017, 6.274], [1.683, 10.199, 7.257], [7.331, 6.122, 9.619], [8.73, 0.086, 6.944], [9.339, 4.905, 2.282], [6.083, 8.495, 10.049], [1.311, 1.125, 10.05], [4.069, 10.603, 3.131]], "O": [[4.039, 5.134, 7.707], [5.504, 1.046, 6.576], [2.99, 2.026, 6.587], [3.888, 5.216, 2.168], [6.204, 9.182, 2.219], [10.104, 9.478, 2.921], [5.695, 6.735, 5.994], [7.023, 3.718, 0.923], [9.032, 2.042, 2.467], [2.357, 6.417, 9.545], [0.038, 5.34, 8.622], [3.858, 7.475, 3.759], [9.562, 3.185, 10.381], [4.389, 7.638, 8.205], [8.398, 2.498, 5.189], [8.896, 8.819, 9.076], [6.455, 1.559, 2.85], [5.039, 10.699, 0.081], [3.927, 10.652, 8.534], [8.216, 7.356, 3.707], [0.857, 7.11, 1.054], [10.515, 8.205, 6.084], [6.266, 9.283, 7.327], [3.846, 4.804, 5.031], [1.797, 9.237, 4.443], [3.881, 7.872, 1.047], [6.735, 0.595, 8.839], [4.925, 5.396, 10.207], [1.327, 0.724, 2.4], [9.26, 0.509, 10.013], [5.109, 2.732, 9.171], [4.096, 9.467, 5.824], [7.836, 2.752, 7.814], [1.912, 9.115, 10.166], [5.968, 3.718, 6.539], [8.553, 8.129, 0.925], [1.372, 3.855, 6.091], [8.685, 4.978, 6.56], [7.026, 4.599, 4.194]], "Y": [[9.059, 9.135, 4.792], [8.741, 4.575, 8.78]]}}, "run_times": ["melt and quench on the learned potential PET-MAD-S 1.6 (with VASP's single points, to correct its pressure), 6 runs (97 to 99 atoms): 5,073 to 7,346 s each on 4 vCPUs (AMD EPYC).", "r²SCAN+rVV10 relaxation in VASP, 6 runs (97 to 99 atoms): 281 to 926 s each on 16 vCPUs (AMD EPYC, Intel Xeon).", "r²SCAN response to a field in VASP, 4 runs (97 to 99 atoms): 884 to 2,112 s each on 16 vCPUs (AMD EPYC, Intel Xeon).", "r²SCAN+rVV10 force constants in VASP, 4 runs (97 to 99 atoms): 422 to 762 s each on 16 vCPUs (AMD EPYC, Intel Xeon).", "r²SCAN+rVV10 elastic constants in VASP, 6 runs (97 to 99 atoms): 545 to 1,176 s each on 16 vCPUs (AMD EPYC, Intel Xeon).", "HSE06 levels in VASP, 4 runs (97 to 99 atoms): 128 to 179 s each on 16 vCPUs (AMD EPYC, Intel Xeon).", "r²SCAN optical spectrum in VASP, 4 runs (97 to 99 atoms): 597 to 757 s each on 16 vCPUs (AMD EPYC, Intel Xeon)."]}